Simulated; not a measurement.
{"formula": "Hf3Ni2Zn", "space_group": "P4/mmm", "property": "plasma frequency and Fermi velocity", "method": {"name": "r²SCAN", "program": "The DFT code and BoltzTraP2 26.3.1", "known_error": "In our tests on 28 metals, its plasma frequencies missed the measured ones by 13% in the median and were mostly too high, most of all in the magnets Fe and FeSn, at 1.7 and 2.6 times the measured."}, "notes": ["BoltzTraP2 interpolated the bands from 1265 irreducible k-points. The sums over the Fermi surface are at 300 K, without spin–orbit coupling. The plasma frequency is Drude's, unscreened. All electrons are taken to have one mean free path λ, which isn't calculated. Correlations that make electrons heavier are left out."], "values": {"plasma_frequency_eV": 4.07, "rms_fermi_velocity_1e5_m_per_s": 3.5, "resistivity_times_mean_free_path_1e-16_ohm_m2": 11.0, "lowest_plasma_frequency_eV": 3.84, "highest_plasma_frequency_eV": 4.18, "resistivity_times_mean_free_path_along_best_axis_1e-16_ohm_m2": 10.8, "resistivity_times_mean_free_path_along_worst_axis_1e-16_ohm_m2": 11.1}, "structure": {"cell": {"a": 3.185, "c": 9.716}, "sites": [["Hf", "1a", 0, 0, 0], ["Hf", "2g", 0, 0, 0.3218], ["Ni", "2h", 0.5, 0.5, 0.1651], ["Zn", "1d", 0.5, 0.5, 0.5]], "relaxed_in": "r²SCAN", "starting_structure": "a calculated one from the Alexandria database"}, "ground_state": {"method": "r²SCAN", "program": "dft", "energy_above_hull_meV_per_atom": 100, "magnetic_order": "none"}, "notes_on_the_results": {"notes": ["The plasma frequency is 4.18 eV in the ab plane and 3.84 along c, with a root mean square of 4.07. On their own k-mesh, these sums have 0.85 states per eV and atom at the Fermi level.", "The resistivity times λ is 11.1 × 10⁻¹⁶ Ω m² in the ab plane and 10.8 along c, with a harmonic mean of 11.0."]}, "run_times": {"this_property": ["r²SCAN single point with band energies, 5 runs (6 atoms, 432 k-points): from 11 s (bands at 84 k-points) to 38 s (bands at 320 k-points) on 4 vCPUs, summing to 2.0 min.", "r²SCAN single point with band energies, 2 runs (6 atoms, 432 k-points): 13 s (bands at 484 k-points) and 16 s (bands at 1,265 k-points) on 16 vCPUs (AMD EPYC).", "BoltzTraP2, band interpolation and Boltzmann transport, 4 runs (6 atoms, 5 bands): from 4 s (84 irreducible k-points) to 12 s (1,265 irreducible k-points) on 4 vCPUs (Intel Xeon), summing to 29 s.", "Together these used 18 vCPU-minutes."]}}